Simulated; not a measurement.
{"formula": "K2PbCoCl6", "space_group": "P-1", "property": "relaxed structure and formation energy", "method": {"name": "r²SCAN+U+rVV10 (U = 2.3 eV on Co)", "program": "dft", "known_error": "On oxides and halides with a U in our tests, it missed measured formation enthalpies by 0.03 eV per atom and volumes by 2% on average. Its competing phases and elements may have used any of our builds. Put on one zero, their energies agreed within 0.13 meV per atom in nine of ten, but about one magnetic run in fifty ended in another state."}, "notes": ["A learned potential took the relaxation's first steps, and DFT finished it. No distortion of lower symmetry was looked for, except any that an order of spins or orbitals brings, so the crystal may be unstable against one.", "The values with spin–orbit coupling rest on a further run, with no atom moved and the spins started along c. All the others leave it out. In our tests on four compounds of Pb, formation energies lay 0.12 eV per atom below measured enthalpies on average without the coupling, and 0.03 below with it.", "The hull is built from a list of measured and predicted phases of these elements, in the same method. Most of those were relaxed by a learned potential and then loosely by DFT, which in a few left the potential's cell as it was.", "The energies of the metals with a U, and of O₂, F₂ and Cl₂, each have a shift that is fitted to measured formation enthalpies.", "A label such as Cl1 counts that element's sites, in the structure's order.", "The formation energy is relative to bcc K, fcc Pb, Co's fitted energy and Cl₂'s fitted energy.", "Our list of phases has no other structure of this formula, so none was compared.", "Its gap is called direct or indirect in the zone of the magnetic cell, which is twice as large as the crystal's primitive cell and folds its bands.", "In our tests on five chlorides and bromides, the gap in r²SCAN with a U was up to 1.5 eV too narrow.", "r²SCAN+U+rVV10 can choose the wrong magnetic order, or give one to a crystal that really has none."], "caution": "Some of these results are doubtful; see the notes after them.", "structure": {"cell": {"a": 7.196, "b": 7.313, "c": 7.123, "alpha": 90.31, "beta": 119.35, "gamma": 118.81}, "sites": [["K", "2i", 0.5051, 0.2716, 0.7468], ["Pb", "1a", 0, 0, 0], ["Co", "1g", 0, 0.5, 0.5], ["Cl", "2i", 0.005, 0.3368, 0.7995], ["Cl", "2i", 0.0712, 0.8262, 0.7], ["Cl", "2i", 0.4651, 0.6829, 0.6918]], "relaxed_in": "r²SCAN+U+rVV10 (U = 2.3 eV on Co)", "before_relaxation": {"source": "a calculated one from the Alexandria database", "space_group": "P-1", "cell": {"a": 7.251, "b": 7.279, "c": 7.364, "alpha": 90.48, "beta": 119.35, "gamma": 118.56}, "sites": [["K", "2i", 0.4991, 0.2703, 0.736], ["Pb", "1a", 0, 0, 0], ["Co", "1g", 0, 0.5, 0.5], ["Cl", "2i", 0.0293, 0.3464, 0.8031], ["Cl", "2i", 0.0634, 0.8201, 0.6984], ["Cl", "2i", 0.4626, 0.7009, 0.6802]]}}, "values": {"formation_energy_eV_per_atom": -1.602, "energy_above_hull_meV_per_atom": 47, "band_gap_eV": 2.84, "gap_is_direct": false, "least_direct_gap_eV": 2.9, "density_g_per_cm3": 3.41, "volume_Å3_per_atom": 27.16, "magnetic_order": "antiferromagnetic", "kind_of_order_is_decided_in_this_method": true, "net_moment_μB_per_formula_unit": 0.0, "formation_energy_with_spin_orbit_eV_per_atom": -1.571, "band_gap_with_spin_orbit_eV": 2.78, "dimensions_of_bonding": 3, "is_polar": false, "nearest_neighbours_Å": {"Co–Cl": 2.44, "Pb–Cl": 2.84, "K–Cl": 3.1}, "neighbours": {"K": "9 Cl (6 at 3.10 to 3.47 and 3 at 3.90 to 4.04 Å) [2 more Cl at 4.18 to 4.30 Å]", "Pb": "6 Cl (2 at 2.84 and 4 at 2.85 Å) [PbCl₆ octahedron, angles 85 to 95°]", "Co": "6 Cl (2 at 2.44 and 4 at 2.46 Å) [CoCl₆ octahedron]", "Cl1": "1 Co at 2.44 Å, 1 Pb at 2.85 Å and 2 K at 3.17 and 3.21 Å", "Cl2": "1 Co at 2.46 Å, 1 Pb at 2.85 Å and 2 K at 3.10 and 3.47 Å", "Cl3": "1 Co at 2.46 Å, 1 Pb at 2.84 Å and 3 K (1 at 3.17, 1 at 3.24 and 1 at 3.90 Å)"}, "lowest_mixture_of_other_formulas": [{"formula": "KCoCl3", "space_group": "Pnma", "share_of_atoms": 0.5, "formation_energy_eV_per_atom": -1.556, "structure_is_by_analogy": true}, {"formula": "KPb2Cl5", "space_group": "P2_1/c", "share_of_atoms": 0.32, "formation_energy_eV_per_atom": -1.618, "structure_is_from": "the Materials Project"}, {"formula": "K3PbCl5", "space_group": "Pnma", "share_of_atoms": 0.18, "formation_energy_eV_per_atom": -1.964, "structure_is_by_analogy": true}], "energy_above_that_mixture_meV_per_atom": 47}, "notes_on_the_results": {"notes": ["Through its 6 Cl, Pb shares corners with 6 Co. Through its 6 Cl, Co shares corners with 6 Pb. That count leaves out K.", "Occupations of the d shells' natural orbitals, out of 1 for each spin, with U = 2.3 eV on Co: Co, majority 1.00 × 3, 0.99 × 2 and minority 0.99 × 2, 0.13 × 2, 0.03.", "The electrons with a U may settle in several states, and this is the lowest that a search found in this cell."]}, "run_times": {"relaxation_and_ground_state": ["The learned potential PET-OMat, first guess at the structure, which DFT may not use (10 atoms): 11 s on 4 vCPUs (Intel Xeon).", "r²SCAN+U+rVV10 single point, 18 runs (spin-polarised): from 8 s (10 atoms, 48 k-points, light settings) to 83 s (20 atoms, 75 k-points) on 16 vCPUs (Intel Xeon), summing to 5.5 min.", "r²SCAN+U+rVV10 single point (10 atoms, 48 k-points, light settings): 22 s on 4 vCPUs (Intel Xeon).", "r²SCAN+U+rVV10 search for the lowest filling of the orbitals, 2 runs (spin-polarised, light settings): 1.7 min (20 atoms, 4 k-points) and 3.2 min (10 atoms, 12 k-points) on 4 vCPUs (Intel Xeon).", "r²SCAN+U+rVV10 relaxation (10 atoms, 48 k-points, spin-polarised, 6 steps): 44 s on 16 vCPUs (Intel Xeon).", "r²SCAN+U+rVV10 single point with band energies, 3 runs (20 atoms, spin-polarised): from 33 s (12 k-points, bands at 11 k-points) to 93 s (75 k-points, bands at 45 k-points) on 16 vCPUs (Intel Xeon), summing to 3.2 min.", "r²SCAN+U+rVV10+SOC single point with band energies (20 atoms, 12 k-points, bands at 11 k-points): 57 s on 16 vCPUs (Intel Xeon).", "Together these used 3.1 vCPU-hours."]}}